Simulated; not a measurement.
{"formula": "LaBiO2S", "space_group": "P3m1", "property": "orbital make-up of the electronic states", "method": {"name": "r²SCAN, with Löwdin's projections of the states", "program": "our DFT code", "known_error": "In our tests on 61 crystals, our DFT code and VASP agreed within 0.05 eV on a centre and 1 point on a share nine times in ten, but another choice of orbitals often changes a share by 10 to 60% of itself, and typically moves a centre by 0.1 eV, or by 0.3 for an early metal's d and 0.7 for a metal's p."}, "notes": ["Our DFT code projects the states on free atoms' orbitals, made orthogonal by Löwdin's method, and our own script averages over energy, so counts and shares are approximate.", "A shell's centre is the mean energy of the middle 80% of its filled states, over all its element's atoms, and its marks are the means around their 10% and 90% points. Its count includes its share of the bonds, so a formally empty shell has one too.", "What a shell has below the lowest energy that is counted, as in the 2s bands of N, O and F, is left out, so its count can be short.", "Energies are from the valence-band top, and states are counted down to −12 eV, or −17 for Bi 6s. A shell may have gaps between its marks, so its centre is a mean and needn't be a level. Weight in a distant band can pull a mark far out, and the centre too.", "The shares of the highest filled and the lowest empty state are means over any states that are degenerate with them. Those within 0.3 eV can differ, since a flatter band nearby can outweigh that state.", "The rest of the states lies in shells that aren't named, such as most elements' outer s, or in no orbital, as between the atoms. Most metals' empty p shells aren't projected on, so their neighbours' counts and shares take in part of that weight.", "The d shell of La is wide enough to take in part of the neighbours' states, so its weight in the filled states can be too high.", "The f shell of La is empty in the free atom, so its count is mixed in from other states, and its weight in the filled states depends much on the projection.", "r²SCAN puts the empty f levels of La too low, so their share of the lowest empty states can be too high.", "These states are calculated without spin–orbit coupling, which would split Bi 6p.", "The remaining notes are on the crystal's structure and ground state.", "Without spin–orbit coupling, the gap in r²SCAN of a compound of Pb, Bi or Po can be far wider than the real one, as it is in PbTe and Bi₂Te₃.", "With spin–orbit coupling a gap in r²SCAN is usually too narrow, so it needn't be nearer the real one than the gap without."], "values": {"filled_shells": {"La 5d": {"electrons_per_atom": 1.3, "centre_eV": -2.53, "lower_mark_eV": -6.8, "upper_mark_eV": -0.7}, "La 4f": {"electrons_per_atom": 0.2, "centre_eV": -1.59, "lower_mark_eV": -3.8, "upper_mark_eV": -0.3}, "Bi 6s": {"electrons_per_atom": 1.9, "centre_eV": -8.5, "lower_mark_eV": -10.8, "upper_mark_eV": -0.8}, "Bi 6p": {"electrons_per_atom": 1.5, "centre_eV": -3.48, "lower_mark_eV": -6.5, "upper_mark_eV": -1.8}, "O 2p": {"electrons_per_atom": 4.9, "centre_eV": -2.35, "lower_mark_eV": -4.1, "upper_mark_eV": -0.8}, "S 3p": {"electrons_per_atom": 4.8, "centre_eV": -1.17, "lower_mark_eV": -3.3, "upper_mark_eV": -0.4}}, "shares_within_0.3_eV_of_the_valence_band_top_percent": {"S 3p": 43, "O 2p": 34, "Bi 6s": 13, "La 5d": 3, "La 4f": 3, "Bi 6p": 1, "the rest": 3}, "shares_within_0.3_eV_of_the_conduction_band_bottom_percent": {"Bi 6p": 50, "La 5d": 11, "La 4f": 9, "O 2p": 7, "S 3p": 5, "the rest": 18}, "shares_of_the_highest_filled_state_percent": {"S 3p": 39, "O 2p": 38, "Bi 6s": 16, "La 4f": 3, "La 5d": 2, "Bi 6p": 1, "the rest": 2}, "shares_of_the_lowest_empty_state_percent": {"Bi 6p": 51, "La 5d": 13, "La 4f": 8, "O 2p": 6, "S 3p": 3, "Bi 6s": 1, "the rest": 19}}, "structure": {"cell": {"a": 4.018, "c": 6.871}, "sites": [["La", "1a", 0, 0, 0], ["Bi", "1b", "1/3", "2/3", 0.4392], ["O", "1a", 0, 0, 0.3504], ["O", "1b", "1/3", "2/3", 0.1002], ["S", "1c", "2/3", "1/3", 0.7193]], "relaxed_in": "r²SCAN", "starting_structure": "a calculated one from the Open Quantum Materials Database"}, "ground_state": {"method": "r²SCAN", "program": "our DFT code", "energy_above_hull_meV_per_atom": 55, "magnetic_order": "none"}, "run_times": {"this_property": ["Our DFT code, r²SCAN single point with density of states (5 atoms, 196 k-points, 2,048-point k-mesh for the density of states): 30 s on 4 vCPUs (AMD EPYC)."]}}